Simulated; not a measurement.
{"film": "amorphous In–Ga–Zn oxide (In:Ga:Zn = 5:1:6)", "defect": "an oxygen vacancy", "method": "Plane-wave PAW DFT in VASP 6.6.1, with the potentials In_d, Ga_d_GW, Zn, O and H, at 450 eV, in a periodic amorphous cell of about 72 metal atoms, made self-consistent at the one k-point (¼, ¼, ¼). Each run begins with a rough one in PBEsol, which in a charged cell gives a BRMIX warning, as it starts from neutral atoms. Every run is a single point at a structure that r²SCAN relaxed in our DFT code, in a cell that a learned potential had quenched. A defect's structure is a minimum from a search about one site. It needn't be the lowest there, nor its charge the stable one. The cell has one defect for about 100 O, and a uniform background cancels any charge. Its O are matched to the perfect film's by the least movement, which also names any vacant site, and a distance from the defect is from the nearest of that site and its H. The O K edge is the absorption of X-rays by one O's 1s electron, in the dipole approximation, as the mean of three polarisations. The cell is made self-consistent, without spin, with a whole 1s electron or half of one taken from that O and from the cell, in the meta-GGA r²SCAN or LAK. With that density held, the empty levels are found at four special k-points. A line's energy is its level, plus the cost in total energy of the whole hole in the same functional, plus one constant for each method, which puts crystalline ZnO's highest peak at 537.6 eV, the median of seven published spectra, which span 1.1 eV. Lines are Gaussians, 1 eV wide at half height, and there are no vibrations or excitations of a second electron. Everything is for 528 to 548 eV. The edge is where the cross-section first reaches 0.25 Mb, the mean energy is weighted by it, and a peak is a maximum that stands out by 3% of the highest. An initial-state shift is the depth of r²SCAN's 1s level with no hole, less the mean in the perfect cell. For that, the levels of the half of the atoms that lie furthest from the defect are aligned with the perfect cell's. The O is the hydroxyl's, or at a vacancy the one within 4 Å whose level the vacancy changes most, up or down. It's compared with the O at the same site of the perfect film. A film's spectrum would be the mean over all its O. In, Ga and Zn count as bonded to O within 2.65, 2.35 and 2.5 Å, and to H within 2.45, 2.2 and 2.25, and H to O within 1.3.", "film's_making": "The film is modelled by 7 cubic, periodic and stoichiometric cells of 162 atoms, with no surface and no hydrogen of their own. A learned potential cooled each from a melt, at 10 K/ps from 1,900 to 700 K, at no pressure. 1 more of this film's cells was dropped for beginning to crystallise. r²SCAN relaxed the cells to zero pressure, though a cube keeps a shear stress of about 1 GPa, and aged them: it put a vacancy (neutral, and +2) or a proton at each O, or a hydride beside each metal atom, relaxed, undid that and relaxed again, and kept any form that was over 0.04 eV lower with no O–O or metal–metal bond. A wider search can still find lower ones. A sputtered or ALD film isn't made so, and its structure may differ.", "known_errors": "At three sites in r²SCAN with a whole hole, a 3×3×3 mesh in place of the four k-points changed the cross-section by 1% on average, and moved the edge and peaks by at most 0.1 eV, though a faint peak can come or go. No larger cell was tried, and no second code has repeated a spectrum.", "lab_check": "Six measured peaks of crystalline β-Ga₂O₃, In₂O₃ and Mg(OH)₂ were compared with our nearest ones. On the scale that we had fixed beforehand, from the highest peaks of ZnO and MgO, r²SCAN's with a whole hole were 1.0 eV off on average, or 30% of the peaks' spacing, which misses our bar of 15%. That matched different peaks of MgO, so after seeing the spectra we set the scale here on ZnO alone. On it the miss is 0.5 eV (15%) with a whole hole in either functional, which is no fresh test. Half a hole does as well on the oxides, but gives no separate first peak in the hydroxide. The heights weren't checked, and we found no measured spectrum of a film like these or of a defect.", "series": "O K edges: oxygen vacancies in amorphous In–Ga–Zn oxide (In:Ga:Zn = 5:1:6)", "cell": {"name": "cell 5, site 76", "atoms_with_no_defect": "In30 Ga6 Zn36 O90", "side_Å": 12.78, "film's_density_g/cm³": 6.14}, "charge": "0", "metals_about_the_vacant_site_in_the_perfect_film": "Zn4", "atoms_within_4_Å_of_the_defect_or_described_below,_by_their_numbers_in_this_cell,_xyz_in_Å": "the vacant site: 0.00 0.00 0.00; Zn 51: 1.18 0.06 1.02; Zn 54: -1.35 -0.47 0.81; Zn 65: -0.40 1.56 -0.48; Zn 37: 0.49 -1.16 -1.65; O 79: 1.72 -1.60 -0.11; O 152: -0.88 -0.23 -2.74; O 115: -0.73 -1.83 2.11; O 81: -2.68 -1.22 -0.48; O 95: 2.02 2.00 1.00; O 114: 0.94 2.27 -1.78; O 124: -2.24 1.98 -1.28; O 145: -2.99 0.57 1.32; O 74: -0.81 3.13 0.78; O 143: 1.96 -0.34 -2.74; O 137: -0.64 -2.79 -1.89; Ga 35: -2.21 -1.46 -2.25; O 94: 1.53 -0.24 3.13; Zn 66: 1.22 -3.46 0.28; Zn 50: -2.21 2.24 1.91; O 98: 3.83 0.55 -0.52; Ga 30: 0.14 -1.41 3.66; Zn 58: 0.97 1.34 -3.60; In 7: 3.46 -1.27 -1.50", "about_this_form": ["In r²SCAN this form's highest filled level lies 0.3 to 0.7 eV under the conduction edge. "], "O": "atom 79", "is": "the most changed O within 4 Å", "neighbours_(and_how_many_O_each_metal_has)": "Zn at 1.96 Å (4 O), Zn at 2.02 Å (4 O), Zn at 2.08 Å (3 O), In at 2.26 Å (6 O)", "from_the_defect_Å": 2.35, "in_the_perfect_film": "Zn at 1.98 Å (5 O), Zn at 2.02 Å (4 O), In at 2.20 Å (6 O), In at 2.33 Å (5 O)", "moved_from_there_Å": 0.62, "initial-state_shift_in_r²SCAN_eV": 0.26, "of_which_the_change_from_the_perfect_film_eV": 0.39, "absorption_in_the_perfect_film": {"cross-section_in_Mb_at_every_0.5_eV_from_528_eV": {"r²SCAN, whole hole": "0.00 0.00 0.00 0.00 0.00 0.02 0.07 0.14 0.25 0.50 0.89 1.20 1.27 1.03 0.73 0.57 0.54 0.58 0.67 0.74 0.78 0.81 0.81 0.72 0.58 0.45 0.37 0.36 0.40 0.40 0.38 0.39 0.36 0.30 0.26 0.27 0.28 0.30 0.33 0.34 0.33", "r²SCAN, half a hole": "0.00 0.00 0.00 0.01 0.03 0.06 0.11 0.17 0.31 0.54 0.83 1.12 1.30 1.18 0.84 0.66 0.64 0.71 0.81 0.89 0.94 1.03 1.07 0.94 0.72 0.55 0.48 0.50 0.51 0.47 0.48 0.50 0.43 0.35 0.32 0.32 0.34 0.37 0.39 0.37 0.34", "LAK, whole hole": "0.00 0.00 0.00 0.00 0.01 0.03 0.08 0.15 0.27 0.55 0.95 1.20 1.22 0.96 0.68 0.54 0.52 0.57 0.66 0.70 0.72 0.76 0.78 0.71 0.57 0.44 0.36 0.35 0.39 0.39 0.36 0.37 0.35 0.30 0.26 0.26 0.28 0.30 0.33 0.34 0.32"}, "peaks_in_eV_(and_Mb)": {"r²SCAN, whole hole": "533.9 (1.29), 538.7 (0.82), 542.2 (0.41)", "r²SCAN, half a hole": "534.1 (1.31), 538.9 (1.07), 541.8 (0.52), 543.3 (0.50), 547.0 (0.39)", "LAK, whole hole": "533.8 (1.25), 538.8 (0.78), 542.2 (0.40)"}, "edge_eV": {"r²SCAN, whole hole": 531.99, "r²SCAN, half a hole": 531.83, "LAK, whole hole": 531.95}, "mean_energy_eV": {"r²SCAN, whole hole": 538.23, "r²SCAN, half a hole": 538.41, "LAK, whole hole": 538.19}}, "absorption_with_the_defect": {"cross-section_in_Mb_at_every_0.5_eV_from_528_eV": {"r²SCAN, whole hole": "0.00 0.00 0.00 0.00 0.01 0.04 0.09 0.17 0.26 0.44 0.76 1.12 1.37 1.28 1.06 0.82 0.65 0.56 0.55 0.56 0.58 0.60 0.58 0.52 0.46 0.44 0.42 0.40 0.40 0.38 0.38 0.44 0.46 0.39 0.32 0.30 0.31 0.33 0.37 0.40 0.38", "r²SCAN, half a hole": "0.00 0.00 0.00 0.01 0.05 0.09 0.15 0.20 0.29 0.49 0.72 1.05 1.38 1.45 1.26 1.01 0.84 0.75 0.74 0.75 0.76 0.75 0.71 0.65 0.60 0.57 0.51 0.49 0.45 0.44 0.51 0.58 0.52 0.43 0.37 0.35 0.35 0.39 0.43 0.42 0.40", "LAK, whole hole": "0.00 0.00 0.00 0.00 0.01 0.04 0.10 0.18 0.27 0.49 0.83 1.16 1.37 1.23 0.99 0.75 0.61 0.54 0.52 0.53 0.55 0.57 0.55 0.49 0.44 0.42 0.40 0.39 0.39 0.37 0.37 0.42 0.44 0.37 0.31 0.30 0.31 0.33 0.37 0.39 0.37"}, "peaks_in_eV_(and_Mb)": {"r²SCAN, whole hole": "534.1 (1.38), 538.6 (0.61), 543.8 (0.47)", "r²SCAN, half a hole": "534.4 (1.45), 543.5 (0.58)", "LAK, whole hole": "534.0 (1.37), 538.6 (0.57), 543.8 (0.45)"}, "edge_eV": {"r²SCAN, whole hole": 531.97, "r²SCAN, half a hole": 531.83, "LAK, whole hole": 531.91}, "mean_energy_eV": {"r²SCAN, whole hole": 538.27, "r²SCAN, half a hole": 538.36, "LAK, whole hole": 538.21}}, "change_from_the_perfect_film_eV": {"edge": {"r²SCAN, whole hole": -0.03, "r²SCAN, half a hole": 0.0, "LAK, whole hole": -0.04}, "mean energy": {"r²SCAN, whole hole": 0.04, "r²SCAN, half a hole": -0.05, "LAK, whole hole": 0.02}}, "run_times": ["r²SCAN ground state, with core levels and field gradients, in VASP, 2 runs (161 to 162 atoms): 504 to 682 s each on 16 vCPUs (AMD EPYC, Intel Xeon).", "r²SCAN single point with a core hole, and its absorption at that density, in VASP, 2 runs (161 to 162 atoms): 1,673 to 1,851 s each on 16 vCPUs (Intel Xeon).", "r²SCAN single point with half a core hole, and its absorption at that density, in VASP, 2 runs (161 to 162 atoms): 1,128 to 2,653 s each on 16 vCPUs (AMD EPYC).", "LAK single point with a core hole, and its absorption at that density, in VASP, 2 runs (161 to 162 atoms): 1,438 to 2,095 s each on 16 vCPUs (AMD EPYC).", "LAK ground state, with core levels and field gradients, in VASP, 2 runs (161 to 162 atoms): 728 to 877 s each on 16 vCPUs (AMD EPYC)."]}